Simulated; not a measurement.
{"formula": "PrMn4Al8", "space_group": "I4/mmm", "property": "surface energy and work function", "of": {"face": "(1 0 0)", "terminations": ["PrAl4, with Al at 1.40 Å beneath it as cut", "Al, with Al at 0.63 Å and 4 Mn at 0.86 Å beneath it as cut"]}, "method": {"name": "r²SCAN on a slab", "program": "our DFT code", "known_error": "In our r²SCAN tests on four faces of Fe and Ni, work functions were 0.25 to 1.0 eV too low, and Fe's mean surface energy matched measurement; other magnets' are untested."}, "notes": ["The slab was started in the crystal's magnetic order, and no other was tried at the face.", "The surface stress is rough: in our test on one face of a metal, it went from 0.8 to 1.9 N/m with the mesh and the thickness.", "The moments are sizes, for each element's outermost atoms, however deep those lie. Each is within a sphere whose radius is about 0.4 of its atom's shortest bond, so a change in that bond at the face changes the value by that alone.", "The cut breaks 23.8 Al–Al (2.79 to 3.23 Å), 17.3 Mn–Al (2.60 to 2.73 Å), 8.7 Pr–Mn (3.43 Å) and 6.5 Pr–Al (3.10 to 3.27 Å) bonds per nm², for the two new faces together.", "The slab's two sides differ, so its energy and stress are their means, and any pair of numbers is in the order of the terminations.", "The slab is bare and stoichiometric. A learned potential (PET-OMat) chose its cut and starting positions, from which r²SCAN relaxed it, with its middle held. A reconstruction may have been missed, and no other thickness was tried.", "The remaining notes are on the crystal's structure and ground state.", "Pr is calculated as trivalent, with its 4f electrons held in the core, so their moment and levels are left out. Its PAW file is pslibrary's, regenerated with an added f projector that was set by agreement with VASP.", "A non-collinear magnetic order, of which none was calculated, may be lower.", "r²SCAN can give a metal moments that are too large, or that the real one lacks, and can choose the wrong order."], "caution": "The crystal's structure or ground state is in some doubt; see the notes after the results.", "values": {"mean_surface_energy_J_per_m2": 1.45, "work_function_eV": [4.04, 4.45], "mean_tensile_surface_stress_averaged_over_directions_N_per_m": 0.4, "outer_atoms_move_out_from_slab_middle_A": [{"Al": {"least": -0.07, "greatest": 0.04}, "Pr": 0.05}, {"Al": -0.09}], "moment_within_spheres_of_topmost_atoms_μB": [{"Mn": 3.04}, {"Mn": 3.43}], "their_moment_within_spheres_in_the_crystal_μB": [{"Mn": 2.89}, {"Mn": 2.89}]}, "structure": {"cell": {"a": 8.999, "c": 5.128}, "sites": [["Pr", "2a", 0, 0, 0], ["Mn", "8f", 0.25, 0.25, 0.25], ["Al", "8i", 0.345, 0, 0], ["Al", "8j", 0.2753, 0.5, 0]], "relaxed_in": "r²SCAN", "starting_structure": "a calculated one from the Materials Project", "slab": {"atoms": 52, "thickness_A": 18.0, "surface_cell": {"a": 5.13, "b": 9.0, "gamma": 90.0}}}, "ground_state": {"method": "r²SCAN", "program": "our DFT code", "energy_above_hull_meV_per_atom": 14, "magnetic_order_without_4f_moments": "antiferromagnetic"}, "notes_on_the_results": {"notes": ["The remaining notes are on the crystal's structure and ground state.", "Against the structure on which the magnetic orders were first compared, the lowest one's relaxation strains the crystal by up to 2.0% and shifts atoms by up to 0.04 Å."]}, "run_times": {"this_property": ["The learned potential PET-OMat, first guess at the structure, which DFT may not use (26 atoms): 7 s on 4 vCPUs (Intel Xeon).", "The learned potential PET-OMat, screening and relaxations of candidate slabs, 4 runs: from 58 s (at most 96 atoms, 1 face) to 3.4 min (at most 191 atoms, 6 faces) on 16 vCPUs (AMD EPYC), summing to 8.5 min.", "Our DFT code, r²SCAN relaxation in a fixed cell, 5 runs (spin-polarised, cell with vacuum): from 95 s (52 atoms, 24 k-points, 5 steps) to 4.9 min (78 atoms, 20 k-points, 5 steps) on 16 vCPUs (AMD EPYC), summing to 16 min.", "Our DFT code, r²SCAN single point, 8 runs (spin-polarised): from 79 s (26 atoms, 616 k-points) to 7.6 min (78 atoms, 42 k-points, cell with vacuum) on 16 vCPUs (AMD EPYC), summing to 24 min.", "Together these used 13 vCPU-hours.", "These runs were for 5 cuts of its faces together."]}}